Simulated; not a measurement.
{"formula": "Y2PtZn3", "space_group": "Pmm2", "property": "optical response and colour of a metal", "method": {"name": "r²SCAN", "program": "dft", "known_error": "In our tests on 21 metals, its reflectance near 633 nm missed the measured one by 4 percentage points in the median, but by 19 to 28 in copper, TiN and AuAl₂, and in an earlier test by 38 in VN."}, "notes": ["The spectrum is that of independent particles, without local fields or spin–orbit coupling. The free electrons' damping isn't calculated, but taken as 0.1 eV. The transitions between bands are smeared by 0.1 eV, and their lifetimes, which would smooth peaks and dips, are left out.", "A reflectance is a flat surface's at normal incidence, and the colour is that of its mirror reflection in daylight. They and ε are means over polarisations. The film is free-standing and has that mean ε, and the sunlight is AM1.5G. The sphere is far smaller than the wavelength, and a value for a range is a mean over photon energy.", "The lowest plasmon is taken as the first energy at which ε₁ rises through zero with an ε₂ under 2, or under 5 if that zero is sharp. The strongest peak of energy loss can lie far higher. Over 8 eV ε₁ often grazes zero, so the plasmon can be many eV wide, and another zero could have counted. Its energy hasn't been tested against measurement."], "values": {"unscreened_plasma_energy_of_free_electrons_eV": 4.49, "least_unscreened_plasma_energy_over_polarisations_eV": 4.1, "polarisation_of_plasmon_and_onset": "along a", "lowest_plasmon_eV": 12.86, "interband_onset_eV": null, "reflectance_percent": {"450 nm": 50, "550 nm": 69, "633 nm": 70, "650 nm": 70}, "permittivity_at_633_nm": {"ε1": -12, "ε2": 14}, "interband_ε2": {"0.5 eV": 109, "0.75 eV": 69, "1 eV": 40, "1.25 eV": 26, "1.5 eV": 19, "2 eV": 13, "3 eV": 4.9, "5 eV": 7.3}, "plasmonic_quality_−ε1/ε2_at_633_nm": 0.87, "colour_CIELAB": {"L*": 86, "a*": -4, "b*": 16, "C*": 16}, "sunlight_absorbed_by_an_opaque_piece_percent": 31, "daylight_through_a_10_nm_film_percent": 38, "width_of_hyperbolic_range_eV": 0.0, "absorption_of_a_small_sphere_in_water_um2_per_um3": {"400 to 700 nm": 33, "700 to 1350 nm": 4.4}, "mean_interband_ε2_from_800_to_2500_nm": 48}, "structure": {"cell": {"a": 3.6, "b": 4.385, "c": 7.596}, "sites": [["Y", "1a", 0, 0, 0], ["Y", "1b", 0, 0.5, 0.4652], ["Pt", "1c", 0.5, 0, 0.3171], ["Zn", "1c", 0.5, 0, 0.657], ["Zn", "1d", 0.5, 0.5, 0.1393], ["Zn", "1d", 0.5, 0.5, 0.8111]], "relaxed_in": "r²SCAN", "starting_structure": "a calculated one from the Alexandria database"}, "ground_state": {"method": "r²SCAN", "program": "dft", "energy_above_hull_meV_per_atom": 36, "magnetic_order": "none"}, "notes_on_the_results": {"notes": ["The free electrons' plasma energy is 4.49 eV (5.0 along a, 4.3 along b and 4.1 along c). The plasmon is given for light polarised along a, where the crystal conducts best. With the transitions between bands, the lowest plasmon lies at 12.86 eV, where that polarisation's ε₁ rises through zero and ε₂, with the free electrons' part, is 0.78.", "Up to 8 eV, the mean ε₂ of the transitions between bands has a local peak of 8.8 at 4.3 eV. For light polarised along a, the ε₂ of the transitions between bands is already over 1 at 0.3 eV, the lowest energy that is looked at, so no onset is given. A clear window, in which it stays under 1 just above the plasmon, is looked for only where the plasmon lies under 5 eV.", "At 633 nm, by axis, ε is −7.7 + 18i along a, −14 + 11i along b and −14 + 12i along c. Depending on the polarisation, it reflects 62% along a, 74% along b and 74% along c, a contrast of 12 points.", "Between 0.5 and 5 eV, a small sphere of it in water absorbs with its most prominent peak at 2.78 eV, where its cross-section for each volume is 58 μm² per μm³ and ε is −1.9 + 3.9i for the polarisation that absorbs most. The sphere's plasmon needs ε₁ near −3.5 and a small ε₂.", "From 2.99 eV to 5.17 eV, ε₁ is negative for one polarisation and positive for another. But to count as hyperbolic it has to be larger in size than ε₂ in both, and no such range is 0.05 eV wide. Within that stretch it comes nearest at 3.18 eV, where ε is −1.4 + 6.0i along a, 0.28 + 4.6i along b and 1.1 + 5.0i along c."]}, "run_times": {"this_property": ["r²SCAN single point with independent-particle optics (6 atoms, 500 k-points, 91 bands, k·p interpolation between the k-points): 90 s on 4 vCPUs (AMD EPYC)."]}}